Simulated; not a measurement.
{"formula": "BaIrAl2", "space_group": "R-3m", "property": "relaxed structure and formation energy", "method": {"name": "r²SCAN", "program": "dft", "known_error": "On alloys and other crystals with few anions or none in our tests, it missed measured formation enthalpies by 0.05 eV per atom and volumes by 1.5% on average. Its competing phases and elements may have used any of our builds. Put on one zero, their energies agreed within 0.13 meV per atom in nine of ten, but about one magnetic run in fifty ended in another state."}, "notes": ["A learned potential took the relaxation's first steps, and DFT finished it. No distortion of lower symmetry was looked for, except any that an order of spins or orbitals brings, so the crystal may be unstable against one.", "The values with spin–orbit coupling rest on a further run, with no atom moved. All the others leave it out.", "The hull is built from a list of measured and predicted phases of these elements, in the same method. Most of those were relaxed by a learned potential and then loosely by DFT, which in a few left the potential's cell as it was.", "In our tests the cohesive energies of 22 transition metals missed by 0.4 eV per atom on average, and a compound carries its elements' errors in proportion.", "The states at the Fermi level are averaged over about 0.1 eV.", "The formation energy is relative to bcc Ba, fcc Ir and fcc Al."], "values": {"formation_energy_eV_per_atom": -0.647, "energy_above_hull_meV_per_atom": 38, "cohesive_energy_eV_per_atom": 4.73, "band_gap_eV": 0.0, "states_at_fermi_level_per_eV_per_atom": 0.64, "unenhanced_sommerfeld_coefficient_mJ_per_K2_per_mol_of_atoms": 1.5, "density_g_per_cm3": 6.5, "volume_Å3_per_atom": 24.49, "magnetic_order": "none", "formation_energy_with_spin_orbit_eV_per_atom": -0.642, "band_gap_with_spin_orbit_eV": 0.0, "states_at_fermi_level_with_spin_orbit_per_eV_per_atom": 0.62, "dimensions_of_bonding": 3, "is_polar": false, "nearest_neighbours_Å": {"Ir–Al": 2.54, "Ba–Al": 3.48}, "neighbours": {"Ba": "8 Al (2 at 3.48 and 6 at 3.59 Å), 6 Ir at 3.92 Å and 6 Ba at 4.32 Å", "Ir": "6 Al at 2.54 Å and 6 Ba at 3.92 Å", "Al": "3 Ir at 2.54 Å, 3 Al at 2.65 Å and 4 Ba (1 at 3.48 and 3 at 3.59 Å)"}, "lowest_mixture_of_other_formulas": [{"formula": "BaIr2Al5", "space_group": "Immm", "share_of_atoms": 0.5, "formation_energy_eV_per_atom": -0.744, "structure_is_from": "Alexandria"}, {"formula": "BaIr2Al3", "space_group": "Cmcm", "share_of_atoms": 0.375, "formation_energy_eV_per_atom": -0.801, "structure_is_from": "Alexandria"}, {"formula": "Ba", "share_of_atoms": 0.125}], "energy_above_that_mixture_meV_per_atom": 25}, "structure": {"cell": {"a": 4.322, "c": 18.17}, "sites": [["Ba", "3a", 0, 0, 0], ["Ir", "3b", 0, 0, 0.5], ["Al", "6c", 0, 0, 0.1914]], "relaxed_in": "r²SCAN", "before_relaxation": {"source": "a calculated one from the Alexandria database", "space_group": "R-3m", "cell": {"a": 4.326, "c": 18.274}, "sites": [["Ba", "3a", 0, 0, 0], ["Ir", "3b", 0, 0, 0.5], ["Al", "6c", 0, 0, 0.1944]]}}, "notes_on_the_results": {"notes": ["The crystal lies 38 meV per atom above another structure of this formula, one built by analogy with a form of BaIrIn₂, in space group Cmcm. That structure has a formation energy of −0.686 eV per atom and 24.1 Å³ per atom, and is listed with 8 atoms in its primitive cell. On its own mesh of k-points, that structure's gap is zero in r²SCAN.", "No lower state came from starting with parallel or opposed spins."]}, "run_times": {"relaxation_and_ground_state": ["The learned potential PET-MAD, first guess at the structure, which DFT may not use (4 atoms): 11 s on 4 vCPUs (AMD EPYC).", "r²SCAN single point, 8 runs: from 4 s (4 atoms, 320 k-points, light settings) to 22 s (8 atoms, 160 k-points, spin-polarised, light settings) on 4 vCPUs (AMD EPYC), summing to 74 s.", "r²SCAN single point (8 atoms, 196 k-points, spin-polarised, light settings): 8 s on 16 vCPUs (AMD EPYC).", "r²SCAN relaxation (4 atoms, 500 k-points, 5 steps): 11 s on 4 vCPUs (AMD EPYC).", "r²SCAN relaxation (4 atoms, 2,560 k-points, 5 steps): 11 s on 16 vCPUs (AMD EPYC).", "r²SCAN single point with band energies (4 atoms, 500 k-points, bands at 264 k-points): 7 s on 4 vCPUs (AMD EPYC).", "r²SCAN single point with density of states (4 atoms, 1,568 k-points): 12 s on 4 vCPUs (AMD EPYC).", "r²SCAN+SOC single point with density of states (4 atoms, 1,568 k-points): 16 s on 16 vCPUs (AMD EPYC).", "Together these used 17 vCPU-minutes."]}}